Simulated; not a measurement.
{"formula": "Ba3Bi2Te2S4", "space_group": "R-3m", "property": "shifts of the vibrations at Γ with pressure", "method": {"name": "harmonic modes at Γ, from force constants by displacements in r²SCAN+rVV10, in cells with 2% less and more volume, with the shape and atoms relaxed", "program": "The DFT code, with our own scripts for the modes and their slopes", "known_error": "In our tests on 14 insulators without moments, half of 62 measured slopes, all under 10 cm⁻¹ per GPa, were met within 0.4, and nine in ten within 1.1."}, "notes": ["A Grüneisen parameter is −d ln ν/d ln V, and a slope is that times the frequency over the bulk modulus, both at zero pressure and 0 K.", "Under 50 cm⁻¹ neither a Grüneisen parameter nor a slope counts as a value, since a small error in the forces can change them much.", "In our tests, two codes' Grüneisen parameters differed by up to 0.15 for lines above 170 cm⁻¹, and mostly by up to 0.4 for those from 90 to 150, and none under 90 was compared. For a line near 90 cm⁻¹ that pressure softens fast, they were −5.9 and −4.4.", "Polar modes are taken at their transverse frequencies.", "The vibrations are calculated without spin–orbit coupling, which can shift them with such heavy atoms.", "The remaining notes are on the crystal's structure and ground state.", "The ground state's two gaps alone don't show whether spin–orbit coupling has inverted the bands.", "Without spin–orbit coupling, the gap in r²SCAN+rVV10 of a compound of Pb, Bi or Po can be far wider than the real one, as it is in PbTe and Bi₂Te₃.", "With spin–orbit coupling a gap in r²SCAN+rVV10 is usually too narrow, unless the bands are inverted, so it needn't be nearer the real one than the gap without."], "structure": {"cell": {"a": 4.408, "c": 63.337}, "sites": [["Ba", "3a", 0, 0, 0], ["Ba", "6c", 0, 0, 0.2737], ["Bi", "6c", 0, 0, 0.4491], ["Te", "6c", 0, 0, 0.1907], ["S", "6c", 0, 0, 0.0885], ["S", "6c", 0, 0, 0.3631]], "relaxed_in": "r²SCAN+rVV10", "starting_structure": "a calculated one, made by putting other elements into a structure from the Materials Project or the Crystallography Open Database and relaxing it with the learned potential PET-OMat"}, "values": {"highest_mode_slope_cm-1_per_GPa": 5.3, "highest_mode_gruneisen_parameter": 0.74, "least_gruneisen_parameter_of_modes_from_50_cm-1": 0.38, "modes": [{"frequency_cm-1": 20, "symmetry": "Eg", "allowed_in": "Raman", "gruneisen_parameter": null, "slope_cm-1_per_GPa": null, "kinetic_energy_and_motion": "Bi 68%, Te 25%"}, {"frequency_cm-1": 31, "symmetry": "Eu", "allowed_in": "infrared", "gruneisen_parameter": null, "slope_cm-1_per_GPa": null, "kinetic_energy_and_motion": "Ba 46%, Bi 39%"}, {"frequency_cm-1": 36, "symmetry": "A1g", "allowed_in": "Raman", "gruneisen_parameter": null, "slope_cm-1_per_GPa": null, "kinetic_energy_and_motion": "Bi 53%, Te 31%"}, {"frequency_cm-1": 53, "symmetry": "Eg", "allowed_in": "Raman", "gruneisen_parameter": 2.0, "slope_cm-1_per_GPa": 3.0, "kinetic_energy_and_motion": "Ba 80%"}, {"frequency_cm-1": 57, "symmetry": "A2u", "allowed_in": "infrared", "gruneisen_parameter": 0.7, "slope_cm-1_per_GPa": 1.1, "kinetic_energy_and_motion": "Ba 50%, Bi 21%, Te 19%"}, {"frequency_cm-1": 70, "symmetry": "Eu", "allowed_in": "infrared", "gruneisen_parameter": 1.4, "slope_cm-1_per_GPa": 2.8, "kinetic_energy_and_motion": "Ba 89%"}, {"frequency_cm-1": 93, "symmetry": "A1g", "allowed_in": "Raman", "gruneisen_parameter": 0.8, "slope_cm-1_per_GPa": 2.2, "kinetic_energy_and_motion": "Ba 74%"}, {"frequency_cm-1": 97, "symmetry": "Eu", "allowed_in": "infrared", "gruneisen_parameter": 1.2, "slope_cm-1_per_GPa": 3.3, "kinetic_energy_and_motion": "Te 64%, Bi 23%; stretches Bi–Te"}, {"frequency_cm-1": 104, "symmetry": "Eg", "allowed_in": "Raman", "gruneisen_parameter": 2.1, "slope_cm-1_per_GPa": 6.0, "kinetic_energy_and_motion": "Te 70%, Bi 23%; stretches Bi–Te"}, {"frequency_cm-1": 125, "symmetry": "A2u", "allowed_in": "infrared", "gruneisen_parameter": 0.7, "slope_cm-1_per_GPa": 2.5, "kinetic_energy_and_motion": "Ba 87%"}, {"frequency_cm-1": 147, "symmetry": "A2u", "allowed_in": "infrared", "gruneisen_parameter": 0.6, "slope_cm-1_per_GPa": 2.6, "kinetic_energy_and_motion": "Te 52%, Bi 42%; stretches Bi–Te"}, {"frequency_cm-1": 148, "symmetry": "A1g", "allowed_in": "Raman", "gruneisen_parameter": 0.8, "slope_cm-1_per_GPa": 3.2, "kinetic_energy_and_motion": "Te 59%, Bi 39%; stretches Bi–Te"}, {"frequency_cm-1": 161, "symmetry": "Eu", "allowed_in": "infrared", "gruneisen_parameter": 1.3, "slope_cm-1_per_GPa": 5.8, "kinetic_energy_and_motion": "S 81%, Ba 17%; stretches Ba–S"}, {"frequency_cm-1": 167, "symmetry": "Eg", "allowed_in": "Raman", "gruneisen_parameter": 1.3, "slope_cm-1_per_GPa": 6.1, "kinetic_energy_and_motion": "S 85%; stretches Ba–S"}, {"frequency_cm-1": 170, "symmetry": "Eu", "allowed_in": "infrared", "gruneisen_parameter": 1.17, "slope_cm-1_per_GPa": 5.6, "kinetic_energy_and_motion": "S 91%; stretches Ba–S"}, {"frequency_cm-1": 173, "symmetry": "Eg", "allowed_in": "Raman", "gruneisen_parameter": 1.21, "slope_cm-1_per_GPa": 5.9, "kinetic_energy_and_motion": "S 98%; stretches Ba–S"}, {"frequency_cm-1": 179, "symmetry": "A2u", "allowed_in": "infrared", "gruneisen_parameter": 0.38, "slope_cm-1_per_GPa": 1.9, "kinetic_energy_and_motion": "S 82%, Ba 16%; stretches Ba–S"}, {"frequency_cm-1": 236, "symmetry": "A1g", "allowed_in": "Raman", "gruneisen_parameter": 0.77, "slope_cm-1_per_GPa": 5.1, "kinetic_energy_and_motion": "S 96%; stretches Ba–S"}, {"frequency_cm-1": 245, "symmetry": "A2u", "allowed_in": "infrared", "gruneisen_parameter": 0.71, "slope_cm-1_per_GPa": 4.9, "kinetic_energy_and_motion": "S 90%; stretches Ba–S"}, {"frequency_cm-1": 255, "symmetry": "A1g", "allowed_in": "Raman", "gruneisen_parameter": 0.74, "slope_cm-1_per_GPa": 5.3, "kinetic_energy_and_motion": "S 87%; stretches Ba–S"}], "bulk_modulus_GPa": 36, "percent_change_of_axes_for_1_percent_of_volume": {"a": 0.23, "c": 0.54}}, "ground_state": {"method": "r²SCAN+rVV10", "program": "dft", "energy_above_hull_meV_per_atom": 29, "magnetic_order": "none"}, "notes_on_the_results": {"notes": ["A separate calculation of its harmonic spectrum, by frozen waves, found no imaginary mode at its own wavevectors."]}, "run_times": {"this_property": ["r²SCAN+rVV10 relaxation in a fixed cell, 7 runs (11 atoms, 169 k-points): from 8 s (1 step) to 21 s (5 steps) on 16 vCPUs (AMD EPYC), summing to 1.8 min.", "r²SCAN+rVV10 finite-difference Γ-point phonons with their ground state, 4 runs (11 atoms): from 61 s to 3.6 min (both of those: 242 k-points) on 16 vCPUs, summing to 9.5 min.", "Together these used 3.0 vCPU-hours."]}}